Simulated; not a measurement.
{"formula": "Ni6AlSn", "space_group": "P4/mmm", "property": "magnetocrystalline anisotropy and orbital moments", "method": {"name": "r²SCAN with spin–orbit coupling, in the projected form, by second variation, summed by tetrahedra, without the spins' canting", "program": "dft", "known_error": "On 20 ferromagnetic metals in our tests, given their measured structures and orders, it had the measured easy direction for 16 and the anisotropy constant within a factor of two for 10, but another order can reverse its sign. r²SCAN has no unique form for spins that can tilt. On 60 random magnets with small cells, in the DFT code but with smearing, older PAW data and coarser k-meshes, the spin–orbit part in its multicollinear form, which we trust less, differed from the projected form's by a median of 21%, and had the other sign for 6."}, "notes": ["The anisotropy is for 0 K, and includes the dipolar energy. We haven't tested the orbital moments against measurements.", "The remaining notes are on the crystal's structure and ground state.", "r²SCAN can give a metal moments that are too large, or that the real one lacks, and can choose the wrong order."], "caution": "The crystal's structure or ground state is in some doubt; see the notes after the results.", "values": {"anisotropy_constant_MJ_per_m3": -0.12, "anisotropy_energy_meV_per_magnetic_atom": -0.014, "easy_plane_at_right_angles_to": "c", "direction_is_clear_of_the_k_point_error": true, "orbital_moments_μB": {"spins along c": {"Ni1": 0.024, "Ni3": 0.019}, "spins along a": {"Ni1": 0.034, "Ni3": 0.018}}}, "structure": {"cell": {"a": 3.622, "c": 7.177}, "sites": [["Ni", "1a", 0, 0, 0], ["Ni", "1b", 0, 0, 0.5], ["Ni", "4i", 0, 0.5, 0.2362], ["Al", "1c", 0.5, 0.5, 0], ["Sn", "1d", 0.5, 0.5, 0.5]], "relaxed_in": "r²SCAN", "starting_structure": "a calculated one, made by putting other elements into a structure from the Materials Project or the Crystallography Open Database and relaxing it with the learned potential PET-OMat"}, "ground_state": {"method": "r²SCAN", "program": "dft", "energy_above_hull_meV_per_atom": 12, "magnetic_order": "antiferromagnetic", "kind_of_order_is_decided_in_this_method": false}, "notes_on_the_results": {"notes": ["In the calculated order, spins are parallel out to 3.62 Å, and opposed in all of the Ni3–Ni3 pairs at 3.79 Å and in none at 4.25 Å. An element's sites are numbered as they come in the structure. The real crystal's pattern can be another.", "Spin–orbit coupling is added to the collinear state by second variation. In r²SCAN the spin moments within atomic spheres are Ni1 ±0.53, Ni3 ±0.31 μB.", "The spins lie in the plane at right angles to c. Along c they cost 0.0144 meV per magnetic atom more, so K = −0.123 MJ/m³, to within about 0.027 from the k-points and how they are summed.", "In meV per magnetic atom, the energy along a less that along c is made of −0.0089 from spin–orbit coupling in second variation with smearing, −0.0036 from removing the smearing and −0.0018 from the dipolar fields between the atoms (without a sample's shape). Half the change in each element's spin–orbit energy is Ni −0.0053, Al −0.0002, Sn −0.0027. That splits what two elements cause together equally between them, and would add up to the first part if second order were exact.", "Orbital moments are means over a site's atoms, projected on orthogonalised (Löwdin) atomic orbitals, in second variation, and positive where parallel to the atom's spin.", "The dipolar part is summed over the spin density of the run without spin–orbit coupling. It leaves out each atom's field on itself, taking an atom to be all the points that lie nearest to it.", "In its projected form, r²SCAN sees the spin density only along the direction that is being tested, so a tilt of the spins away from that direction has no exchange field. Symmetry lets the spins cant when they lie along some of these directions. The projected form leaves out the energy of that canting, which can exceed the whole anisotropy, and reverse its sign.", "The finest k-mesh has 1,600 points. The directions' energies are summed on it by tetrahedra, which have no smearing but converge more slowly with the k-mesh. The density, the spin and orbital moments and the elements' shares have a Gaussian smearing of 0.1 eV. The PAW data and the cutoff, of 528 eV, are the defaults of the DFT code.", "The remaining notes are on the crystal's structure and ground state.", "The magnetic order is undecided, since the lowest states are too close to rank with confidence."]}, "run_times": {"this_property": ["r²SCAN single point (16 atoms, 200 k-points, spin-polarised): 44 s on 4 vCPUs (Intel Xeon).", "NumPy and SciPy, dipolar sum over the spin density: 16 s on 4 vCPUs (Intel Xeon).", "r²SCAN single point with force-theorem magnetic anisotropy, continued from the converged state (16 atoms, 200 k-points, 1,600-point k-mesh for the non-self-consistent bands, spin-polarised): 7.0 min on 4 vCPUs (Intel Xeon).", "Together these used 32 vCPU-minutes."]}}